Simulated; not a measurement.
{"material": "amorphous SiO₂/largely crystalline HfO₂ with an oxide layer of 75% Sr and 25% Sn", "family": "dipole layers between amorphous silica and largely crystalline hafnia", "design": {"dopant": "Sr", "codopant": "Sn", "share": 25}, "added_cations_1e14_per_cm2": {"Sn": 1.81, "Sr": 5.44}, "method": "Learned potentials made this structure. NEP89 quenched the two films, and PET-MAD relaxed them, and then, with every mass set to 25 u, melted the middle of the stack at 5000 K, held it at 3200 K for 4.5 ps, cooled it to 1400 K in 9 ps and then to 100 K, and relaxed it. r²SCAN at 500 eV (PAW, Γ point, dipole correction) then relaxed it for up to 12 steps, towards 0.12 eV/Å. Atoms tagged 0 stayed where the potentials put them, and those tagged 2 moved as one body. The undoped stacks' and crystalline oxides' values were calculated beforehand in the DFT code, with the same PAW files. A threshold shift is the vacuum step of a blank, which is the same stack with a layer of HfO₂, less this stack's.", "check_against_measurements": "This method missed its check: for six elements, differences between mean shifts were 0.32 V off, where 0.25 was allowed and predicting no change gives 0.44. That supports a large change's direction, and not its size. The other quantities are unchecked. No measured shift was compared for Sn. Measured with Sr alone, in other stacks: the most negative of five caps of unknown dose (Kirsch et al., Applied Physics Letters, 2008), whose shifts were 0.25 to 0.6 V in size (Sivasubramani et al., VLSI Symposium 2007).", "limits": "There is no silicon channel, gate metal or fixed charge, and the layer was put at the interface by hand. The potentials have no explicit long-range electrostatics. PET-MAD's energies favour large dipoles more than r²SCAN's do, so it probably exaggerates differences between layers. The slab's free faces can set its gap. The melt's height is fixed by an assumed volume for each oxide, which the added thickness mostly repeats.", "note": "This is one small glass. Its step scatters from glass to glass by 0.6 to 1.2 V, depending on the layer, so only the mean of many is a prediction. A state's shares are as the DFT code divides it among the atoms, and another division would give other shares.", "zero_of_the_shifts": "The blank only adds HfO₂ to HfO₂, which should shift nothing, yet its vacuum step lies 0.26 ± 0.05 V from that of the stack with no layer, for an unknown cause. So the zero of these shifts is unsure by about that much, and those from the blank were mostly more negative than the measured ones.", "threshold_shift_of_all_cells_V": {"mean": -0.89, "standard_error": 0.088, "cells": 121, "mean_from_the_stack_with_no_layer": -0.623}, "r2SCAN": {"vacuum_step_hafnia_less_silica_eV": -2.479, "slab_gap_eV": 2.532, "highest_filled_state_shares": {"O": 0.95, "Si": 0.05, "Hf": 0.0, "Sr": 0.0, "Sn": 0.0}, "lowest_empty_state_shares": {"O": 0.54, "Si": 0.01, "Hf": 0.11, "Sr": 0.03, "Sn": 0.31}, "threshold_shift_V": 1.189, "largest_force_left_eV_per_angstrom": 0.078, "dopants": {"Sn": {"effective_coordination_number": 5.02, "oxygen_bond_angstrom": 2.048, "share_of_its_oxygens_on_Si": 0.11, "share_of_its_oxygens_on_Hf": 0.78}, "Sr": {"effective_coordination_number": 5.16, "oxygen_bond_angstrom": 2.547, "share_of_its_oxygens_on_Si": 0.33, "share_of_its_oxygens_on_Hf": 0.63}}, "Si_O_Si_bridges": 45, "oxygens_on_one_Si": 7, "O_O_bonds": 0}, "structure_from_the_learned_potentials": {"cell_angstrom": [10.5, 10.5, 29.0], "elements": "O O O Si O Si Si Si Si O O O Si O O Si O O Si O Si O O Si O Si O Si O Si O O O O O Si O O Si O Si O O O O O O Si O O O O O O O Si O Si Si Si Si O Si O O O O O Si O O O O Hf O Hf Hf O O O O O O O O O Hf Hf O O O Hf O Hf O O O O Hf O Hf O O O Hf O Hf Hf O O O O Hf Hf Hf O Hf Hf O Hf O O O Hf Hf Hf O O O Hf O Hf O O O O O O O O Hf O O O O Sr Sr Sr O O O Sn Sn O O O O Sr O Sr Sr O", "tags": "101001111001011111000011000010001111110101010010000100011110101101010100221221221222211121211122222122112111212212211112111122121221112121111222111111111111111111", "positions_angstrom": [[0.546, 3.838, 10.076], [8.64, 5.703, 7.532], [2.411, 9.858, 9.018], [5.654, 4.928, 6.722], [6.681, 10.021, 8.831], [6.158, 1.052, 9.122], [8.973, 5.95, 12.772], [1.075, 6.795, 11.324], [1.749, 4.721, 9.4], [6.353, 4.644, 8.168], [8.553, 8.902, 7.414], [9.328, 6.018, 14.311], [1.719, 0.686, 8.513], [3.291, 3.728, 10.098], [6.418, 6.073, 10.79], [8.56, 0.827, 10.848], [4.901, 1.415, 10.159], [9.73, 1.858, 11.225], [2.967, 1.622, 5.944], [2.766, 3.223, 5.633], [8.082, 9.222, 8.911], [2.188, 3.916, 8.002], [7.921, 7.837, 9.71], [0.682, 2.474, 10.894], [8.873, 7.211, 5.385], [7.969, 4.474, 8.379], [9.904, 9.843, 5.373], [2.728, 4.519, 6.586], [7.928, 4.712, 12.471], [0.227, 0.651, 5.914], [0.451, 7.987, 6.754], [4.494, 1.259, 5.45], [3.93, 2.49, 12.361], [9.078, 10.152, 9.816], [8.19, 4.367, 9.949], [2.511, 8.327, 9.384], [1.422, 1.446, 9.896], [6.053, 8.636, 11.43], [8.563, 2.838, 5.991], [1.361, 2.638, 12.39], [8.208, 5.837, 5.961], [7.415, 1.638, 9.984], [2.876, 1.287, 7.538], [5.854, 3.581, 11.158], [8.455, 3.114, 7.604], [5.592, 3.574, 5.857], [10.146, 6.088, 11.658], [9.53, 8.482, 6.2], [0.432, 0.506, 7.529], [6.58, 5.996, 5.914], [1.726, 0.815, 5.252], [1.16, 8.073, 10.318], [4.114, 5.325, 6.848], [0.811, 6.047, 8.54], [7.326, 1.817, 5.575], [7.119, 7.486, 11.049], [3.918, 9.338, 12.729], [2.668, 3.044, 13.278], [4.471, 8.243, 11.739], [1.43, 6.865, 7.288], [4.4, 2.905, 10.81], [1.761, 5.754, 6.137], [7.057, 4.62, 11.084], [2.116, 5.74, 10.696], [8.563, 4.352, 5.305], [1.547, 7.322, 12.815], [5.712, 1.647, 7.689], [3.826, 8.067, 10.273], [5.797, 2.002, 6.118], [7.991, 0.211, 12.227], [2.737, 7.598, 7.919], [9.898, 2.016, 5.61], [8.147, 3.008, 21.935], [9.62, 10.007, 23.32], [4.417, 0.797, 19.439], [9.622, 3.007, 23.32], [1.783, 8.257, 22.216], [6.993, 8.029, 20.096], [0.416, 4.755, 23.687], [2.896, 6.507, 21.932], [3.831, 0.32, 16.09], [5.617, 6.509, 21.738], [8.475, 1.258, 23.748], [3.224, 4.757, 23.746], [8.145, 6.51, 21.936], [2.744, 9.019, 17.685], [3.677, 2.785, 19.816], [1.007, 7.952, 18.174], [0.416, 8.258, 23.69], [5.947, 1.947, 14.642], [5.616, 10.007, 21.739], [2.852, 9.938, 19.569], [2.057, 4.188, 19.956], [8.625, 6.473, 19.588], [0.37, 3.006, 21.732], [5.664, 1.257, 23.695], [2.898, 3.007, 21.931], [8.476, 8.259, 23.748], [4.37, 3.006, 23.322], [4.566, 4.352, 16.081], [7.034, 1.258, 22.224], [3.223, 1.258, 23.745], [8.624, 0.19, 15.852], [9.884, 8.038, 19.487], [7.035, 4.758, 22.222], [10.21, 8.318, 16.695], [5.391, 6.702, 19.65], [9.721, 10.231, 19.81], [0.367, 10.006, 21.733], [0.552, 3.004, 17.479], [0.368, 6.508, 21.733], [8.477, 4.76, 23.747], [6.123, 10.022, 19.456], [7.032, 8.259, 22.225], [1.785, 4.756, 22.216], [3.85, 7.472, 15.334], [3.089, 6.558, 13.73], [7.47, 1.854, 15.889], [8.054, 6.786, 17.716], [4.367, 10.007, 23.323], [1.898, 8.265, 20.133], [1.766, 6.15, 17.535], [6.053, 9.308, 17.47], [3.507, 5.07, 17.64], [1.784, 1.258, 22.216], [9.621, 6.508, 23.319], [4.838, 6.61, 17.72], [5.665, 4.757, 23.692], [0.814, 10.151, 18.636], [4.368, 6.506, 23.322], [5.62, 3.006, 21.738], [8.204, 8.81, 16.887], [8.133, 9.96, 18.659], [4.511, 6.776, 12.485], [3.223, 8.257, 23.744], [4.475, 4.726, 19.431], [0.416, 1.258, 23.687], [9.621, 4.769, 19.222], [7.353, 8.172, 15.281], [6.93, 1.163, 20.222], [0.392, 3.199, 19.392], [2.895, 10.008, 21.932], [8.144, 10.008, 21.936], [5.664, 8.257, 23.697], [2.747, 2.314, 14.748], [1.353, 1.001, 16.512], [5.541, 0.547, 12.655], [8.996, 9.106, 13.732], [2.041, 1.428, 20.109], [6.986, 5.269, 20.028], [4.521, 8.612, 19.719], [4.372, 8.933, 16.52], [4.451, 2.276, 16.042], [6.127, 1.901, 17.319], [9.603, 1.676, 19.678], [8.086, 7.326, 12.362], [2.713, 4.634, 13.621], [6.661, 5.853, 15.713], [8.128, 3.631, 16.309], [7.525, 3.086, 19.015], [10.088, 5.069, 16.436], [3.36, 2.874, 17.825]]}, "structure_after_r2SCAN": {"cell_angstrom": [10.5, 10.5, 29.0], "elements": "O O O Si O Si Si Si Si O O O Si O O Si O O Si O Si O O Si O Si O Si O Si O O O O O Si O O Si O Si O O O O O O Si O O O O O O O Si O Si Si Si Si O Si O O O O O Si O O O O Hf O Hf Hf O O O O O O O O O Hf Hf O O O Hf O Hf O O O O Hf O Hf O O O Hf O Hf Hf O O O O Hf Hf Hf O Hf Hf O Hf O O O Hf Hf Hf O O O Hf O Hf O O O O O O O O Hf O O O O Sr Sr Sr O O O Sn Sn O O O O Sr O Sr Sr O", "tags": "101001111001011111000011000010001111110101010010000100011110101101010100221221221222211121211122222122112111212212211112111122121221112121111222111111111111111111", "positions_angstrom": [[0.532, 3.832, 10.062], [8.64, 5.703, 7.532], [2.448, 9.879, 9.03], [5.654, 4.928, 6.722], [6.681, 10.021, 8.831], [6.142, 1.045, 9.108], [8.966, 5.897, 12.649], [0.989, 6.799, 11.219], [1.753, 4.708, 9.397], [6.353, 4.644, 8.168], [8.553, 8.902, 7.414], [9.382, 5.889, 14.169], [1.719, 0.686, 8.513], [3.244, 3.742, 10.1], [6.4, 6.062, 10.714], [8.517, 0.837, 10.82], [4.865, 1.399, 10.13], [9.684, 1.866, 11.222], [2.967, 1.622, 5.944], [2.766, 3.223, 5.633], [8.082, 9.222, 8.911], [2.188, 3.916, 8.002], [7.932, 7.845, 9.714], [0.638, 2.463, 10.872], [8.873, 7.211, 5.385], [7.969, 4.474, 8.379], [9.904, 9.843, 5.373], [2.728, 4.519, 6.586], [7.847, 4.699, 12.439], [0.227, 0.651, 5.914], [0.451, 7.987, 6.754], [4.494, 1.259, 5.45], [3.895, 2.48, 12.308], [9.074, 10.17, 9.802], [8.184, 4.345, 9.948], [2.505, 8.34, 9.354], [1.4, 1.427, 9.904], [6.012, 8.572, 11.435], [8.563, 2.838, 5.991], [1.312, 2.6, 12.376], [8.208, 5.837, 5.961], [7.386, 1.658, 9.961], [2.876, 1.287, 7.538], [5.802, 3.582, 11.098], [8.455, 3.114, 7.604], [5.592, 3.574, 5.857], [10.067, 6.05, 11.478], [9.53, 8.482, 6.2], [0.432, 0.506, 7.529], [6.58, 5.996, 5.914], [1.726, 0.815, 5.252], [1.125, 8.088, 10.238], [4.114, 5.325, 6.848], [0.811, 6.047, 8.54], [7.326, 1.817, 5.575], [7.105, 7.461, 11.018], [3.832, 9.099, 12.76], [2.639, 3.018, 13.227], [4.449, 8.1, 11.699], [1.43, 6.865, 7.288], [4.364, 2.89, 10.764], [1.761, 5.754, 6.137], [7.008, 4.603, 11.029], [2.09, 5.75, 10.694], [8.563, 4.352, 5.305], [1.379, 7.333, 12.731], [5.712, 1.647, 7.689], [3.814, 8.038, 10.232], [5.797, 2.002, 6.118], [7.927, 0.192, 12.172], [2.737, 7.598, 7.919], [9.898, 2.016, 5.61], [8.31, 2.935, 21.578], [9.784, 9.934, 22.962], [4.555, 0.747, 19.095], [9.786, 2.934, 22.962], [1.947, 8.184, 21.859], [7.171, 7.956, 19.744], [0.58, 4.682, 23.33], [3.06, 6.434, 21.575], [4.059, 0.168, 15.658], [5.781, 6.436, 21.381], [8.639, 1.186, 23.391], [3.388, 4.684, 23.389], [8.308, 6.438, 21.579], [2.892, 8.984, 17.344], [3.856, 2.765, 19.482], [1.176, 7.869, 17.816], [0.579, 8.185, 23.333], [6.069, 1.899, 14.357], [5.78, 9.935, 21.382], [2.992, 9.886, 19.222], [2.211, 4.108, 19.637], [8.831, 6.331, 19.238], [0.533, 2.934, 21.374], [5.828, 1.184, 23.338], [3.062, 2.935, 21.574], [8.639, 8.187, 23.391], [4.534, 2.933, 22.965], [4.814, 4.239, 15.757], [7.197, 1.186, 21.866], [3.386, 1.185, 23.388], [8.817, 0.084, 15.536], [10.043, 7.932, 19.117], [7.198, 4.685, 21.865], [10.408, 8.313, 16.338], [5.57, 6.665, 19.298], [9.856, 10.122, 19.487], [0.531, 9.933, 21.376], [0.708, 2.735, 17.154], [0.531, 6.435, 21.376], [8.64, 4.687, 23.39], [6.262, 9.991, 19.087], [7.195, 8.186, 21.868], [1.949, 4.683, 21.859], [3.774, 7.311, 15.171], [2.977, 6.531, 13.556], [7.625, 1.721, 15.55], [8.256, 6.664, 17.38], [4.531, 9.934, 22.966], [2.057, 8.199, 19.782], [1.931, 6.058, 17.195], [6.206, 9.213, 17.145], [3.736, 5.053, 17.235], [1.948, 1.185, 21.859], [9.784, 6.435, 22.962], [5.046, 6.602, 17.351], [5.828, 4.684, 23.335], [0.957, 10.069, 18.33], [4.531, 6.433, 22.965], [5.783, 2.934, 21.381], [8.363, 8.678, 16.603], [8.283, 9.9, 18.312], [4.466, 6.602, 12.362], [3.386, 8.184, 23.387], [4.626, 4.726, 19.072], [0.579, 1.185, 23.33], [9.824, 4.627, 18.856], [7.458, 8.106, 15.01], [7.091, 1.105, 19.875], [0.596, 3.023, 19.052], [3.059, 9.935, 21.575], [8.308, 9.936, 21.578], [5.827, 8.184, 23.34], [2.797, 2.235, 14.651], [1.383, 0.695, 16.099], [5.43, 0.412, 12.57], [9.164, 9.109, 13.509], [2.192, 1.384, 19.762], [7.172, 5.174, 19.68], [4.676, 8.554, 19.374], [4.537, 8.783, 16.203], [4.604, 2.155, 15.792], [6.317, 1.716, 17.019], [9.758, 1.564, 19.421], [8.072, 7.28, 12.323], [2.576, 4.597, 13.627], [6.938, 5.675, 15.28], [8.306, 3.471, 16.027], [7.74, 2.997, 18.639], [10.36, 4.798, 16.111], [3.566, 2.858, 17.514]]}, "run_times": ["melt and quench of 2 cells with the learned potential PET-MAD, 64 runs (162 atoms): 2,131 to 4,715 s each on 4 vCPUs (AMD EPYC, Intel Xeon).", "r²SCAN relaxation, 127 runs (162 atoms): 116 to 2,075 s each on 16 vCPUs (AMD EPYC, Intel Xeon).", "HSE06 single point, 3 runs (162 atoms): 518 to 958 s each on 16 vCPUs (AMD EPYC)."]}